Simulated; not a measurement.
{"formula": "YSb3S6", "space_group": "P2_1/m", "property": "lattice thermal conductivity", "of": {"temperature_K": 600}, "method": {"name": "the phonons' Boltzmann equation with three-phonon, four-phonon and isotope scattering, and wave-like tunnelling between branches, on forces from r²SCAN+rVV10", "program": "The DFT code, phono3py 4.13 and FourPhonon 1.3, with our own scripts for the force constants", "known_error": "In our tests near 300 K, some in PBEsol, crystals that were too anharmonic for this method or had imaginary modes came out at 0.3 to 4 times the measured value."}, "notes": ["The crystal is taken as perfectly ordered, and any mixing of its elements on one kind of site, as in a solid solution, would usually lower the conductivity, and greatly if their masses differ widely.", "An element's sites are numbered in the order in which the structure lists them.", "Wavevectors q are in the reciprocal axes of the conventional cell.", "The values leave out spin–orbit coupling.", "The remaining notes are on the crystal's structure and ground state.", "Without spin–orbit coupling, a narrow gap in r²SCAN+rVV10 of a compound of Sb, Te, Hg or Tl can be too wide as well as too narrow."], "caution": "Some of these results are doubtful; see the notes after them.", "values": {"conductivity_W_per_m_K": null}, "structure": {"cell": {"a": 11.206, "b": 3.812, "c": 11.558, "beta": 98.69}, "sites": [["Y", "2e", 0.1843, 0.25, 0.0234], ["Sb", "2e", 0.3364, 0.25, 0.4092], ["Sb", "2e", 0.5785, 0.25, 0.1653], ["Sb", "2e", 0.9799, 0.25, 0.7054], ["S", "2e", 0.1178, 0.25, 0.4405], ["S", "2e", 0.2724, 0.25, 0.7925], ["S", "2e", 0.6259, 0.25, 0.4471], ["S", "2e", 0.6236, 0.25, 0.9643], ["S", "2e", 0.793, 0.25, 0.7915], ["S", "2e", 0.9573, 0.25, 0.1101]], "relaxed_in": "r²SCAN+rVV10", "starting_structure": "a calculated one from the Alexandria database"}, "ground_state": {"method": "r²SCAN+rVV10", "program": "dft", "energy_above_hull_meV_per_atom": 4, "magnetic_order": "none"}, "notes_on_the_results": {"notes": ["The conductivity isn't settled, since at 600 K the calculated widths of its phonons are on average 9.6% of their frequencies, and we trust this perturbation theory only up to 8%. The fitted force constants give no imaginary phonon.", "Much of the heat would pass by tunnelling between modes, which this method overestimates in a crystal of weakly bound layers, chains or molecules. The solution itself came to 0.92 W/(m K), as a mean over directions. That and the figures below may be far off, and count as no values. In our tests, crystals that were too anharmonic mostly came out at 0.4 to 0.9 times their measured conductivities, but CuI at 4 times. The force constants were fitted to the forces in 70 randomly displaced supercells, with Born charges found by perturbation theory with r²SCAN.", "By direction, the solution came to 0.58 W/(m K) along a, 1.62 along b and 0.54 along c, and its principal values are 0.50, 0.64 and 1.62. The lowest lies 32° from c. The lowest isn't settled, since much of it is tunnelling between modes, which this method overestimates across weakly bound layers or chains. The middle principal value, 0.64, may be too high, since 44% of it is tunnelling between modes, which this method overestimates across weakly bound chains or molecules.", "The heat capacity is 1.66 MJ/(m³ K). In displacements as large as classical thermal motion's, the cubic forces are 26% of the harmonic ones. The strongest bonds set that figure, which says little of a loosely held atom. Over all the modes, most of which carry little heat, the phonons' widths are on average 9.6% of their frequencies. Four-phonon collisions make 21% of the scattering of those that carry the heat.", "Half of the heat is carried by phonons below 36 cm⁻¹, and nine tenths below 111, in a spectrum that reaches 362. Half is carried by free paths of over 10 nm, in modes that hold 0.66% of the heat capacity. Half is carried by phonons that are faster than 2.1 km/s, and half by those that live longer than 4.9 ps. These medians follow whichever modes still carry the heat, so more scattering can raise them.", "By frequency, in steps of 20 cm⁻¹ from zero, the shares of the heat are 24, 35, 10, 12, 8, 3, 2, 1, 1 and 1%, with 4% above 200. By branch, counted from the lowest at each wavevector, the first 6 carry 24, 15, 20, 4, 2 and 2%, and the other 54 together 33%.", "These are the 8 modes with the largest shares of the heat on this mesh of 325 wavevectors, each with its number of equivalent wavevectors, its frequency, speed and lifetime, and their joint share: branch 3 at q = (0, 1/13, 0), ×2, 33 cm⁻¹, 4.7 km/s, 12 ps, 4.8%; branch 3 at q = (0, 1/13, 1/5), ×4, 36 cm⁻¹, 3.8 km/s, 7.5 ps, 2.9%; branch 3 at q = (0, 0, 1/5), ×2, 18 cm⁻¹, 3.0 km/s, 20 ps, 2.6%; branch 2 at q = (0, 0, 1/5), ×2, 13 cm⁻¹, 2.1 km/s, 37 ps, 2.4%; branch 1 at q = (1/5, 0, 0), ×2, 10 cm⁻¹, 2.2 km/s, 31 ps, 2.3%; branch 1 at q = (1/5, 1/13, 0), ×4, 17 cm⁻¹, 2.1 km/s, 18 ps, 2.2%; branch 1 at q = (0, 1/13, 0), ×2, 15 cm⁻¹, 2.1 km/s, 26 ps, 2.1%; branch 3 at q = (1/5, 0, 0), ×2, 22 cm⁻¹, 3.6 km/s, 10 ps, 2.1%. The modes nearest Γ also stand for the longer waves that the mesh misses, so their shares, and those of the lowest frequencies, depend on the mesh. The four-phonon rates are sampled at random, so the lifetime and share of a mode that is scattered mostly that way can be far off.", "It would be 22% higher without four-phonon scattering, the same with one isotope of each element, and the same by relaxation times, which treat every collision as resisting the flow. Tunnelling between modes gives 33% of it, or 0.30 W/(m K), which is left out of the shares of the heat above. Our own correction for the longest sound waves, which phono3py's mesh samples poorly, gives 11% of the conductivity. In grains of 100 nm, whose walls scatter every phonon, it is 0.81 W/(m K), or 88% as much. That includes 0.30 W/(m K) of tunnelling, which was calculated again with the walls' scattering added to the modes' widths. Of the heat in those grains, tunnelling aside, half is carried below 40 cm⁻¹ and nine tenths below 125, and the lowest three branches carry 52%. Tunnelling isn't calculated again for the mean values without four-phonon scattering and with one isotope of each element, but is held at 0.30 W/(m K).", "By the fitted force constants, the lowest optical mode at Γ is 33 cm⁻¹, moving the atoms mostly along b, with 93% of its kinetic energy on Sb (89% on Sb3); and the lowest mode of the waves that double the cell, at q = (1/2, 0, 0), is 23 cm⁻¹, moving the atoms mostly along c, with 53% of its kinetic energy on Sb (28% on Sb3 and 16% on Sb2), 31% on S and 16% on Y. Under 40 cm⁻¹ the fit can be off by tens of cm⁻¹, and can hide a weak instability. A mode can be low because its atoms are heavy, so these shares needn't show which atom is held most loosely.", "At 600 K its phonons are strongly damped. Heat then also shifts their frequencies, which is left out, and can change the value by a third or more.", "A separate calculation of its harmonic spectrum, by frozen waves, found no imaginary mode at its own wavevectors."]}, "run_times": {"this_property": ["Drawing of randomly displaced supercells: 2 s on 4 vCPUs (AMD EPYC).", "r²SCAN+rVV10 single point, 74 runs: from 11 s (60 atoms, 2×2×2 k-mesh) to 52 s (100 atoms, 2×2×2 k-mesh) on 16 vCPUs, summing to 30 min.", "r²SCAN DFPT permittivity and Born charges with their ground state (20 atoms, 48 k-points, further k-points of its own for the field's response): 88 s on 16 vCPUs (AMD EPYC).", "phono3py and FourPhonon, phonon Boltzmann transport with three-phonon scattering and randomly sampled four-phonon processes, after a fit of force constants to given forces (20 atoms, 325 three-phonon q-points): 8.2 min on 16 vCPUs (AMD EPYC).", "Together these used 11 vCPU-hours."]}}